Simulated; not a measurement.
{"formula": "C15H12Cl2N2", "space_group": "P-1", "property": "relaxed structure and formation energy", "method": {"name": "r²SCAN+rVV10", "program": "dft", "known_error": "On molecular and organic crystals with hydrogen in our tests, none with a Hubbard U, it put 14 formation energies 0.1 eV per atom below their measured enthalpies, and made volumes 5% too small, on average. Its competing phases and elements may have used any of our builds. Put on one zero, their energies agreed within 0.13 meV per atom in nine of ten, but about one magnetic run in fifty ended in another state."}, "notes": ["A learned potential took the relaxation's first steps, and DFT finished it. No distortion of lower symmetry was looked for, except any that an order of spins or orbitals brings, so the crystal may be unstable against one.", "The hull is built from a list of measured and predicted phases of these elements, in the same method. Most of those were relaxed by a learned potential and then loosely by DFT, which in a few left the potential's cell as it was.", "The formation energy leaves out zero-point energy, which matters with so much hydrogen.", "The cohesive energy is relative to free atoms, and not to free molecules.", "An organic compound can lie far above the hull and still keep, since its bonds change only over high barriers.", "The groups are judged by their atoms' distances, and leave out bonds to metals.", "A label such as C1 counts that element's sites, in the structure's order.", "The formation energy is relative to graphite, H₂ molecules, N₂ molecules and Cl₂ molecules.", "Our list of phases has no other structure of this formula, so none was compared.", "In a crystal of molecules, the gap in r²SCAN+rVV10 was typically 35 to 45% narrower than by G₀W₀ in our tests."], "values": {"formation_energy_eV_per_atom": -0.02, "energy_above_hull_meV_per_atom": 295, "cohesive_energy_eV_per_atom": 5.05, "band_gap_eV": 3.09, "gap_is_direct": false, "least_direct_gap_eV": 3.17, "density_g_per_cm3": 1.53, "volume_Å3_per_atom": 10.19, "magnetic_order": "none", "covalent_groups_of_non_metals_per_formula_unit": {"C15H12Cl2N2": 1}, "dimensions_of_bonding": 0, "is_polar": false, "nearest_neighbours_Å": {"C–H": 1.08, "C–C": 1.38, "C–N": 1.42, "C–Cl": 1.74}, "neighbours": {"C1, C4, C5, C7, C11 and C12": "1 H at 1.08 to 1.09 Å and 2 C at 1.38 to 1.40 Å (C–C–C 119 to 121°)", "C2 and C15": "2 H at 1.09 to 1.10 Å (107° apart), 1 N at 1.47 Å and 1 C at 1.51 Å (N–C–C 111 to 112°)", "C3 and C13": "3 C at 1.39 to 1.51 Å", "C6 and C8": "2 C at 1.38 to 1.39 Å (121 to 122° apart) and 1 Cl at 1.74 to 1.75 Å", "C9 and C10": "2 C at 1.40 Å and 1 N at 1.42 to 1.43 Å", "C14": "2 H at 1.09 Å (109° apart) and 2 N at 1.46 Å (N–C–N 111°)", "H1, H2, H3, H4, H5, H6, H7, H8, H9, H10, H11 and H12": "1 C at 1.08 to 1.10 Å", "N1 and N2": "3 C at 1.42 to 1.47 Å", "Cl1 and Cl2": "1 C at 1.74 to 1.75 Å"}, "lowest_mixture_of_other_formulas": [{"formula": "C", "share_of_atoms": 0.452}, {"formula": "NH4Cl", "space_group": "P-43m", "share_of_atoms": 0.387, "formation_energy_eV_per_atom": -0.706, "structure_is_from": "the Materials Project"}, {"formula": "CH4", "space_group": "I-43m", "share_of_atoms": 0.161, "formation_energy_eV_per_atom": -0.258, "structure_is_from": "the Materials Project"}], "energy_above_that_mixture_meV_per_atom": 295}, "structure": {"cell": {"a": 6.19, "b": 10.031, "c": 10.618, "alpha": 83.29, "beta": 77.44, "gamma": 80.1}, "sites": [["C", "2i", 0.0192, 0.2986, 0.3819], ["C", "2i", 0.033, 0.0421, 0.7465], ["C", "2i", 0.0466, 0.1337, 0.8471], ["C", "2i", 0.0416, 0.185, 0.4686], ["C", "2i", 0.0609, 0.3202, 0.0213], ["C", "2i", 0.1324, 0.7354, 0.9726], ["C", "2i", 0.1411, 0.8286, 0.0574], ["C", "2i", 0.1567, 0.3962, 0.3751], ["C", "2i", 0.1953, 0.1692, 0.55], ["C", "2i", 0.243, 0.1883, 0.8405], ["C", "2i", 0.2477, 0.2811, 0.9278], ["C", "2i", 0.3096, 0.3824, 0.4551], ["C", "2i", 0.3272, 0.2707, 0.5453], ["C", "2i", 0.4263, 0.0335, 0.6828], ["C", "2i", 0.4759, 0.2646, 0.6422], ["H", "2i", 0.0376, 0.9365, 0.7875], ["H", "2i", 0.0613, 0.8932, 0.5285], ["H", "2i", 0.0645, 0.3935, 0.0877], ["H", "2i", 0.102, 0.6895, 0.68], ["H", "2i", 0.1263, 0.9279, 0.2851], ["H", "2i", 0.295, 0.8684, 0.0533], ["H", "2i", 0.3473, 0.7485, 0.4055], ["H", "2i", 0.3996, 0.3241, 0.921], ["H", "2i", 0.4106, 0.4617, 0.4495], ["H", "2i", 0.4325, 0.9444, 0.7521], ["H", "2i", 0.4411, 0.3603, 0.6876], ["H", "2i", 0.4305, 0.9807, 0.3976], ["N", "2i", 0.2193, 0.0483, 0.6342], ["N", "2i", 0.4385, 0.1539, 0.7443], ["Cl", "2i", 0.1344, 0.5398, 0.2672], ["Cl", "2i", 0.371, 0.6823, 0.8579]], "relaxed_in": "r²SCAN+rVV10", "before_relaxation": {"source": "a measured one from the Crystallography Open Database", "space_group": "P-1", "cell": {"a": 6.302, "b": 10.203, "c": 10.685, "alpha": 83.06, "beta": 77.3, "gamma": 80.3}, "sites": [["C", "2i", 0.0246, 0.2969, 0.382], ["C", "2i", 0.0297, 0.0456, 0.7462], ["C", "2i", 0.0435, 0.1367, 0.8457], ["C", "2i", 0.0451, 0.1849, 0.4681], ["C", "2i", 0.0598, 0.3185, 0.0186], ["C", "2i", 0.131, 0.7348, 0.9757], ["C", "2i", 0.1417, 0.8254, 0.06], ["C", "2i", 0.1586, 0.3933, 0.3767], ["C", "2i", 0.1939, 0.1695, 0.5504], ["C", "2i", 0.2378, 0.1885, 0.8398], ["C", "2i", 0.2439, 0.2793, 0.9265], ["C", "2i", 0.3063, 0.3801, 0.4573], ["C", "2i", 0.323, 0.2696, 0.5468], ["C", "2i", 0.4179, 0.0344, 0.6843], ["C", "2i", 0.4719, 0.2615, 0.6422], ["H", "2i", 0.0304, 0.9529, 0.7865], ["H", "2i", 0.0435, 0.8826, 0.5287], ["H", "2i", 0.0639, 0.3807, 0.077], ["H", "2i", 0.079, 0.6924, 0.6723], ["H", "2i", 0.1104, 0.9265, 0.2837], ["H", "2i", 0.2736, 0.8613, 0.0537], ["H", "2i", 0.3728, 0.7533, 0.4039], ["H", "2i", 0.376, 0.3145, 0.9222], ["H", "2i", 0.3972, 0.4469, 0.4517], ["H", "2i", 0.4225, 0.9556, 0.7482], ["H", "2i", 0.4461, 0.3475, 0.6812], ["H", "2i", 0.4538, 0.9816, 0.3873], ["N", "2i", 0.215, 0.0493, 0.6346], ["N", "2i", 0.4331, 0.153, 0.745], ["Cl", "2i", 0.1387, 0.5347, 0.2686], ["Cl", "2i", 0.3658, 0.6827, 0.8617]]}}, "measured": ["Measured at 150 K: a = 6.302 Å, b = 10.203 Å, c = 10.685 Å, α = 83.06°, β = 77.30° and γ = 80.30° (Faroughi et al., Acta Crystallographica E, 2007; COD 2213410). The relaxed volume is 4.0% smaller. In the measured cell, the relaxed fractional coordinates put every atom but H within 0.06 Å of its measured place, and every H within 0.19 Å. A measured place of H is often rough, above all where it was found with X-rays, which hardly see H and put it too near the atom that it is bonded to."], "notes_on_the_results": {"notes": ["The strongest bonds, judged by their lengths, form separate C₁₅H₁₂N₂Cl₂ groups, and the shortest contact between those is H–H at 1.99 Å. Between atoms other than H it is C–Cl at 3.44 Å.", "No moments survive from a start with parallel spins.", "The band gap is indirect, from the zone-boundary point k = (0.5, 0.5, 0) to a point near k = (0.22, −0.06, 0.11). The least direct gap lies at a point near k = (0.29, −0.12, 0.01). Here k is in the reciprocal axes of the conventional cell."]}, "run_times": {"relaxation_and_ground_state": ["The learned potential PET-MAD, first guess at the structure, which DFT may not use (62 atoms): 36 s on 4 vCPUs (Intel Xeon).", "r²SCAN+rVV10 single point (62 atoms, 18 k-points, spin-polarised): 13 s on 16 vCPUs (AMD EPYC).", "r²SCAN+rVV10 relaxation, 2 runs (62 atoms): 32 s (72 k-points, 2 steps) and 51 s (18 k-points, 12 steps) on 16 vCPUs.", "r²SCAN+rVV10 single point with band energies, 3 runs (62 atoms, 18 k-points): from 12 s (bands at 15 k-points) to 23 s (bands at 81 k-points) on 16 vCPUs (AMD EPYC), summing to 57 s.", "Together these used 43 vCPU-minutes."]}}